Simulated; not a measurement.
{"formula": "AgAuCd2", "space_group": "Fm-3m", "property": "phonon-limited electrical resistivity", "method": {"name": "An attempt at harmonic phonons and their coupling to the electrons by linear response in PBEsol, with spin–orbit coupling", "program": "dft", "known_error": "In our tests on 16 heavy metals it gave 0.6 to 1.3 times the measured resistivities, and typically 0.85 times."}, "notes": ["The second relaxation has no spin–orbit coupling.", "It's in PBEsol since we don't run r²SCAN's linear response with spin–orbit coupling."], "values": {"resistivity_300K_microohm_cm": null}, "structure": {"cell": {"a": 6.691}, "sites": [["Ag", "4a", 0, 0, 0], ["Au", "4b", 0.5, 0.5, 0.5], ["Cd", "8c", 0.25, 0.25, 0.25]], "relaxed_in": "r²SCAN", "starting_structure": "a measured one from the Crystallography Open Database"}, "ground_state": {"method": "r²SCAN", "program": "dft", "energy_above_hull_meV_per_atom": 3, "magnetic_order": "none"}, "notes_on_the_results": {"notes": ["No value is given. In PBEsol it has an imaginary harmonic phonon, of 2.4i meV at q = (0.67, 0.67, 0) in the reciprocal axes of the cell that is given. The crystal may distort, or be held by its atoms' own motion, or the functional may be wrong. A mode this small can also come from too few k-points. In that phonon, Cd has 43% of the atoms' mean square displacement, Ag 31% and Au 25%. Of the mean square motion between Cd and its nearest neighbours (Ag and Au), nearly all is across the bonds. For the linear response, the crystal was first relaxed again in PBEsol, where its volume is 3.1% smaller."]}, "run_times": {"this_property": ["PBEsol single point (4 atoms, 5×5×5 k-mesh): 5 s on 4 vCPUs (Intel Xeon).", "PBEsol relaxation, 2 runs (4 atoms): 6 s (8×8×8 k-mesh, 4 steps) and 11 s (14×14×14 k-mesh, 5 steps) on 4 vCPUs (Intel Xeon).", "PBEsol+SOC DFPT electron–phonon coupling with its ground state, Boltzmann resistivity and Eliashberg equations, completed despite an imaginary phonon (4 atoms, 9×9×9 k-mesh, 3×3×3 q-mesh, 22×22×22 fine k- and q-mesh): 23 min on 60 vCPUs (Intel Xeon).", "Together these used 23 vCPU-hours."]}}